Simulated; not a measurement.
{"formula": "CsNaTe", "space_group": "P4/nmm", "property": "point defect", "of": {"defect": "Tm on Na's site"}, "method": {"name": "r²SCAN+rVV10 supercell at one k-point, searched from several starting structures in PBEsol, corrected for its size, and set against HSE06's band edges, with the 4f electrons of Tm held in the core, as many as Tm³⁺ has", "program": "VASP 6.6.1, with our DFT code for the band edges and the permittivity, and pydefect 0.10.1 for the correction", "known_error": "This sort of defect wasn't checked systematically, but donors' levels deeper than 0.1 eV were 0.4 eV from measured ones on average, and anion vacancies' 0.6 eV; any level at which the 4f shell of Tm gains or loses an electron is missing, and so is any charge that needs one; formation energies were 0.5 eV off for Schottky and Frenkel pairs, nearly all in halides, and a like calculation of neutral oxygen vacancies was 0.8 eV off."}, "notes": ["Charges from +2 to −2 were calculated, in a supercell of 48 atoms whose images lie 13.6 Å apart. There, at one mean-value k-point, away from Γ, VASP relaxed 19 defect structures with PBEsol, and then, with r²SCAN+rVV10, the best at each charge that the defect held. A relaxation stops, often at its first step in the second functional, once it is predicted to gain under 4 meV more in the first or 8 meV in the second, and that gain is counted. One that runs out of steps may have up to 50 meV left. The size correction (after Kumagai and Oba) uses a static permittivity of 7.3 to 7.6 by axis.", "The competing phases have Tm only as trivalent, so a real phase with another valence could raise the defect's least cost.", "The 4f electrons of Tm are held in the core, so any band edge, level or trapping that they would bring is left out.", "The remaining notes are on the crystal's structure and ground state.", "The gap in r²SCAN+rVV10 is typically 20 to 30% too narrow, by our tests.", "With spin–orbit coupling a gap in r²SCAN+rVV10 is usually too narrow, so it needn't be nearer the real one than the gap without."], "caution": "Some of these results are doubtful; see the notes after them.", "values": {"host_band_gap_eV": 2.9, "stable_charges": [2, 1, 0], "further_charges_may_be_stable": true, "transition_levels": [{"charges": "+2/+1", "above_valence_band_eV": 1.92, "below_conduction_band_eV": 0.97, "kind": "electron localised at the defect"}, {"charges": "+1/0", "above_valence_band_eV": null, "below_conduction_band_eV": null}], "formation_energy_with_fermi_level_at_valence_band_top_eV": {"+2": -3.11, "+1": -1.19, "0": null}, "formation_energy_with_fermi_level_in_mid_gap_eV": -0.21, "growth_for_these_energies": {"favours_the_defect": "most", "chemical_potentials_from_elements_at_0_K_eV": {"Tm": -0.01, "Na": -0.29}, "in_equilibrium_with": ["solid Cs₂Te from the Materials Project", "solid Tm₈Te (structure by analogy)", "solid CsTmTe₂ (structure by analogy)"]}, "unpaired_electrons_outside_4f_shells": {"+2": 0, "+1": 1}, "capture_of_a_carrier": {"charge_before": 1, "captures": "hole", "zero_phonon_line_eV": 1.92, "relaxation_energy_eV": 0.34, "mean_phonon_energy_meV": 13, "huang_rhys_factor": 26.1, "classical_barrier_to_nonradiative_capture_eV": 1.86, "emission_peak_if_radiative_eV": 1.59, "emission_width_at_300_K_eV": 0.31}}, "structure": {"origin_choice": 2, "cell": {"a": 5.278, "c": 8.508}, "sites": [["Cs", "2c", 0.25, 0.25, 0.3449], ["Na", "2a", 0.75, 0.25, 0], ["Te", "2c", 0.25, 0.25, 0.7998]], "relaxed_in": "r²SCAN+rVV10", "starting_structure": "a calculated one from the Materials Project"}, "ground_state": {"method": "r²SCAN+rVV10", "program": "our DFT code", "energy_above_hull_meV_per_atom": 0, "magnetic_order": "none"}, "notes_on_the_results": {"notes": ["Aligned by the mean electrostatic potential, HSE06's valence-band top lies 0.28 eV below r²SCAN+rVV10's, and its conduction-band bottom 0.02 eV above r²SCAN+rVV10's, whose gap is 2.59 eV with the supercell's settings. These values leave out spin–orbit coupling, which narrows the ground state's gap by 0.25 eV. Unless it is said below, a deep level stays put while those edges move, so its depth changes by that edge's shift.", "At the level (+2/+1) the electron is localised on a single Tm (one with 4 Te neighbours). Its energy is taken from the orbital that it fills, in the distorted cell with that orbital empty, since r²SCAN would spread it out, and moves with the conduction-band bottom from r²SCAN to HSE06. The level (+1/0) isn't given: a further electron may well be held like the one before it, but this method can't show how deeply. It isn't known whether the defect can turn negative.", "At a charge of +2, it has 4 Te at 2.93 Å and 4 Na at 3.83 Å, where Na had 4 Te at 3.14 Å and 4 Na at 3.73 Å. At a charge of +1 the defect has the localised electron. 77% of its orbital is on one Tm. The Tm's 4 bonds to Te, of 2.93 Å, lengthen by 0.05 Å.", "At a charge of +1 the defect can capture a hole from the valence-band top, which frees 1.92 eV. The atoms then move, by 5.5 amu^½ Å in mass-weighted distance, and give 0.34 eV to phonons, so the emission peaks at 1.59 eV. Of that relaxation, 0.12 eV is the correction for the cell's size, mostly for the ions' polarisation beyond it. The motion and its forces are only those within the cell. By the forces that set off that motion, the phonons' mean energy is 13 meV, and so the Huang–Rhys factor is 26. That makes the band 0.16 eV wide at half its height in the cold, and 0.31 eV at 300 K. The two states' parabolas cross 1.9 eV up, which is the classical barrier to capture without light. Any error in HSE06's gap passes into these energies. Stiff modes rule the phonons' mean energy, so the Huang–Rhys factor is a lower bound. This isn't the light of a transition within Tm's own d or f shells, which wasn't calculated. In our tests in GaN, this method's emission peaks were 0.15 to 0.9 eV too low.", "These further numbers aren't settled. A state at a charge of 0 isn't counted, since this method can't put a further, loosely held electron on the same footing as the trapped first one. If it is counted, then by r²SCAN+rVV10's own states, at +2, +1 and 0, without the trapped one, (+1/0) lies 0.11 eV inside the conduction band. A carrier in a wide orbital is counted from its band edge there, and moves with it from r²SCAN to HSE06. The energy of so spread an electron depends on the cell. At its one k-point, the perfect crystal's lowest empty level lies 0.45 eV above the conduction-band bottom.", "These numbers aren't settled, and are only for information. With the Fermi level at the valence-band top, the formation energy came out at 1.65 eV or less at a charge of 0. A bound isn't a run's energy, but that of the next charge with a weakly bound carrier added.", "With the Fermi level less than 1.55 eV above the valence-band top its energy is below zero, so it would form until it had pushed the Fermi level back.", "Only the nearest neighbours are listed, so longer bonds may be left out. HSE06 often makes so wide a gap too narrow, by a few tenths of an eV or, in the widest, by over 2 eV, so levels may lie further from one edge or both than is given, and one just inside the true gap may be missed. The edges' error also passes into the formation energies of charged states, and of those with a shallow or localised carrier.", "The remaining notes are on the crystal's structure and ground state.", "Learned potentials relaxed some other structures of this formula and put them higher, and DFT didn't calculate them, so one may still be lower."]}, "run_times": {"this_property": ["Our DFT code, r²SCAN single point, 2 runs (6 atoms): 7 s (36 k-points) and 8 s (150 k-points) on 4 vCPUs (AMD EPYC).", "Our DFT code, r²SCAN single point with band energies, 2 runs (6 atoms, 36 k-points): 8 s (bands at 12 k-points) and 12 s (bands at 46 k-points) on 4 vCPUs (AMD EPYC).", "Our DFT code, HSE06 single point with band energies (6 atoms, 75 k-points, bands at 2 k-points): 43 s on 16 vCPUs (Intel Xeon).", "Our DFT code, r²SCAN single point with band energies (6 atoms, 72 k-points, bands at 4 k-points): 13 s on 4 vCPUs (Intel Xeon).", "Our DFT code, r²SCAN DFPT Γ-point phonons, permittivity and Born charges with their ground state (6 atoms, 64 k-points, further k-points of its own for the field's response): 15 s on 16 vCPUs (AMD EPYC).", "pydefect, finite-size charge corrections, 21 runs: 2 to 4 s each on 4 vCPUs (Intel Xeon), summing to 51 s.", "Its runs, timed or not, include those on the perfect crystal, and any on an element, but not those behind its hull of competing phases."]}}